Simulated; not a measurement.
{"formula": "Ba2CaB18", "space_group": "P4/mmm", "property": "electric field gradients and quadrupole couplings", "method": {"name": "r²SCAN", "program": "dft", "known_error": "In our tests on 74 crystals, 83 quadrupole couplings of various elements lay typically 10% from the measured ones, and within 25% four times in five, though small ones can be far off."}, "notes": ["The gradients are for atoms at rest. Vzz is the tensor's principal value of largest size. A coupling is the size of eQVzz/h, for the isotope's tabulated quadrupole moment Q (Stone, IAEA, INDC(NDS)-0833, 2021). A site's number counts its element's sites in the structure's order."], "caution": "Some of these results are doubtful; see the notes after them.", "structure": {"cell": {"a": 4.225, "c": 12.678}, "sites": [["Ba", "2g", 0, 0, 0.3312], ["Ca", "1a", 0, 0, 0], ["B", "2h", 0.5, 0.5, 0.0658], ["B", "2h", 0.5, 0.5, 0.262], ["B", "2h", 0.5, 0.5, 0.401], ["B", "4o", 0.2049, 0.5, 0.5], ["B", "8t", 0.204, 0.5, 0.1625]], "relaxed_in": "r²SCAN", "starting_structure": "a guess, made by putting other elements into another crystal's structure, and relaxing or resizing it with learned potentials"}, "values": {"sites": {"Ba": {"Vzz_1e21_V_per_m2": -0.1, "asymmetry": 0.0, "isotope": "137Ba", "quadrupole_coupling_size_MHz": 0.549, "highest_NQR_line_MHz": 0.274}, "Ca": {"Vzz_1e21_V_per_m2": -0.07, "asymmetry": 0.0, "isotope": "43Ca", "quadrupole_coupling_size_MHz": 0.065, "highest_NQR_line_MHz": 0.014}, "B1": {"Vzz_1e21_V_per_m2": -1.32, "asymmetry": 0.0, "Vzz_axis": "along c (towards a neighbouring B)", "isotope": "11B", "quadrupole_coupling_size_MHz": 1.3, "highest_NQR_line_MHz": 0.648}, "B2": {"Vzz_1e21_V_per_m2": -0.86, "asymmetry": 0.0, "Vzz_axis": "along c (towards a neighbouring B)", "isotope": "11B", "quadrupole_coupling_size_MHz": 0.842, "highest_NQR_line_MHz": 0.421}, "B3": {"Vzz_1e21_V_per_m2": -0.86, "asymmetry": 0.0, "Vzz_axis": "along c (towards a neighbouring B)", "isotope": "11B", "quadrupole_coupling_size_MHz": 0.846, "highest_NQR_line_MHz": 0.423}, "B4": {"Vzz_1e21_V_per_m2": -0.98, "asymmetry": 0.06, "Vzz_axis": "at right angles to c (towards a neighbouring B)", "isotope": "11B", "quadrupole_coupling_size_MHz": 0.96, "highest_NQR_line_MHz": 0.481}, "B5": {"Vzz_1e21_V_per_m2": -1.05, "asymmetry": 0.05, "Vzz_axis": "at right angles to c (towards a neighbouring B)", "isotope": "11B", "quadrupole_coupling_size_MHz": 1.03, "highest_NQR_line_MHz": 0.515}}}, "ground_state": {"method": "r²SCAN", "program": "dft", "energy_above_hull_meV_per_atom": 5, "magnetic_order": "none"}, "notes_on_the_results": {"notes": ["By Löwdin's projections, B1's p orbital along the axis of Vzz holds 0.94 electrons, and the two across it 0.78 each on average; B4's p orbital along the axis of Vzz holds 0.91 electrons, and the two across it 0.77 each on average; B5's p orbital along the axis of Vzz holds 0.92 electrons, and the two across it 0.77 each on average. These counts move charge from anions to cations, so they compare only between sites with like neighbours, and to about 0.03 electron. In our tests an imbalance of under 0.2 electron followed the gradient poorly.", "At Ba and Ca, a coarser mesh of k-points may change the gradient by up to a quarter, or by 0.04 × 10²¹ V/m² where it is small.", "The remaining notes are on the crystal's structure and ground state.", "The ground state's bands, in r²SCAN, touch or overlap only slightly, and that functional can close a real gap."]}, "run_times": {"this_property": ["r²SCAN single point with electric field gradients, 2 runs (21 atoms): 6 s (392 k-points) and 7 s (864 k-points) on 16 vCPUs (AMD EPYC).", "r²SCAN single point (21 atoms, 392 k-points): 7 s on 16 vCPUs (AMD EPYC).", "Together these used 5.3 vCPU-minutes."]}}